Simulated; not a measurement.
{"series": "Ions by the loss of Cl from MoHₙCl2, in the gas", "what_changes": "the number of H ligands, n", "about": "These values are gathered from the members' own records, and the series may have further members that aren't given here. A pair of members is compared in the methods that have both. The methods disagree on it if two put it in opposite orders, each by more than any stated margin, and it's otherwise too close to tell if one is within that margin. Signs are counted likewise. A percentage is null where the mean size is within the margin. Agreement between methods doesn't show that they're right.", "quantities": [{"quantity": "the threshold at 0 K of dissociative attachment, with the electron on what is lost, in eV", "methods_and_checks": ["A threshold is the least energy that an electron has to bring for the parts at rest, with no barrier or resonance calculated, and a negative one means that the step gives out energy. Single points in PySCF, in a triple-zeta basis with diffuse functions (quadruple zeta for CCSD(T)), on ωB97X-D3(BJ) structures, with a shared spin–orbit shift and, unless the value is vertical, zero-point energy. A member may never have been made. Each ion has the lowest form that any start reached. Other isomers weren't searched for, and may lie lower. Thresholds of attachment aren't checked against measurements."], "members": [{"member": "e⁻ + MoCl2 → MoCl + Cl⁻", "ωB97M-V": 0.35, "PBE0-D3(BJ)": 0.38, "r²SCAN-D4": 0.39, "B2GP-PLYP-D3(BJ)": 0.44, "CCSD(T)": 0.39}, {"member": "e⁻ + MoHCl2 → MoHCl + Cl⁻", "ωB97M-V": 0.35, "PBE0-D3(BJ)": 0.4, "r²SCAN-D4": 0.44, "B2GP-PLYP-D3(BJ)": 0.46, "CCSD(T)": 0.4}, {"member": "e⁻ + MoH2Cl2 → MoH2Cl + Cl⁻", "ωB97M-V": 0.36, "PBE0-D3(BJ)": 0.44, "r²SCAN-D4": 0.53, "B2GP-PLYP-D3(BJ)": 0.52, "CCSD(T)": 0.45}], "agreement": {"margin": 0.05, "all methods": {"on_each_member's_sign": {"agree": 3, "disagree": 0}, "on_each_pair's_order": {"agree": 0, "disagree": 0, "too_close_to_tell": 3}}, "PBE0-D3(BJ) against ωB97M-V": {"on_each_member's_sign": {"agree": 3, "disagree": 0}, "on_each_pair's_order": {"agree": 0, "disagree": 0, "too_close_to_tell": 3}, "mean_difference": 0.0533, "mean_absolute_difference_as_percent_of_the_mean_size": 15.1, "mean_absolute_difference_in_changes_between_members_as_percent_of_their_mean_size": null}, "r²SCAN-D4 against ωB97M-V": {"on_each_member's_sign": {"agree": 3, "disagree": 0}, "on_each_pair's_order": {"agree": 0, "disagree": 0, "too_close_to_tell": 3}, "mean_difference": 0.1, "mean_absolute_difference_as_percent_of_the_mean_size": 28.3, "mean_absolute_difference_in_changes_between_members_as_percent_of_their_mean_size": null}, "B2GP-PLYP-D3(BJ) against ωB97M-V": {"on_each_member's_sign": {"agree": 3, "disagree": 0}, "on_each_pair's_order": {"agree": 0, "disagree": 0, "too_close_to_tell": 3}, "mean_difference": 0.12, "mean_absolute_difference_as_percent_of_the_mean_size": 34.0, "mean_absolute_difference_in_changes_between_members_as_percent_of_their_mean_size": null}, "CCSD(T) against ωB97M-V": {"on_each_member's_sign": {"agree": 3, "disagree": 0}, "on_each_pair's_order": {"agree": 0, "disagree": 0, "too_close_to_tell": 3}, "mean_difference": 0.06, "mean_absolute_difference_as_percent_of_the_mean_size": 17.0, "mean_absolute_difference_in_changes_between_members_as_percent_of_their_mean_size": null}}}, {"quantity": "the threshold at 0 K of dissociative ionisation, in eV", "methods_and_checks": ["A threshold is the least energy that an electron has to bring for the parts at rest, with no barrier or resonance calculated, and a negative one means that the step gives out energy. Single points in PySCF, in a triple-zeta basis with diffuse functions (quadruple zeta for CCSD(T)), on ωB97X-D3(BJ) structures, with a shared spin–orbit shift and, unless the value is vertical, zero-point energy. A member may never have been made. Each ion has the lowest form that any start reached. Other isomers weren't searched for, and may lie lower. The check that follows covers only the members that are marked as within it. On 16 measured thresholds of dissociative ionisation (of halomethanes, three hydrides and three carbonyls), ωB97M-V is off by a mean of 0.25 eV (2.1%), which passes the limit of 3% that was set beforehand, as do its trends."], "members": [{"member": "e⁻ + MoCl2 → MoCl⁺ + Cl + 2 e⁻", "ωB97M-V": 11.93, "PBE0-D3(BJ)": 12.03, "r²SCAN-D4": 12.27, "B2GP-PLYP-D3(BJ)": 11.99, "CCSD(T)": 12.06}, {"member": "e⁻ + MoHCl2 → MoHCl⁺ (rearranged) + Cl + 2 e⁻", "note": "MoHCl⁺ has 1 stretched or broken Mo–H bond (3.12 Å) and 1 new Cl–H contact at a bonding distance (1.29 Å). So this value isn't comparable with an intact ion's.", "ωB97M-V": 11.99, "PBE0-D3(BJ)": 12.02, "r²SCAN-D4": 12.35, "B2GP-PLYP-D3(BJ)": 12.05, "CCSD(T)": 12.01}, {"member": "e⁻ + MoH2Cl2 → MoH2Cl⁺ (rearranged) + Cl + 2 e⁻", "note": "MoH2Cl⁺ has 1 new H–H contact at a bonding distance (0.78 Å). So this value isn't comparable with an intact ion's.", "ωB97M-V": 11.98, "PBE0-D3(BJ)": 12.01, "r²SCAN-D4": 12.31, "B2GP-PLYP-D3(BJ)": 12.02, "CCSD(T)": 12.02}], "agreement": {"margin": 0.05, "all methods": {"on_each_member's_sign": {"agree": 3, "disagree": 0}, "on_each_pair's_order": {"agree": 0, "disagree": 0, "too_close_to_tell": 3}}, "PBE0-D3(BJ) against ωB97M-V": {"on_each_member's_sign": {"agree": 3, "disagree": 0}, "on_each_pair's_order": {"agree": 0, "disagree": 0, "too_close_to_tell": 3}, "mean_difference": 0.0533, "mean_absolute_difference_as_percent_of_the_mean_size": 0.4, "mean_absolute_difference_in_changes_between_members_as_percent_of_their_mean_size": null}, "r²SCAN-D4 against ωB97M-V": {"on_each_member's_sign": {"agree": 3, "disagree": 0}, "on_each_pair's_order": {"agree": 1, "disagree": 0, "too_close_to_tell": 2}, "mean_difference": 0.343, "mean_absolute_difference_as_percent_of_the_mean_size": 2.9, "mean_absolute_difference_in_changes_between_members_as_percent_of_their_mean_size": null}, "B2GP-PLYP-D3(BJ) against ωB97M-V": {"on_each_member's_sign": {"agree": 3, "disagree": 0}, "on_each_pair's_order": {"agree": 1, "disagree": 0, "too_close_to_tell": 2}, "mean_difference": 0.0533, "mean_absolute_difference_as_percent_of_the_mean_size": 0.4, "mean_absolute_difference_in_changes_between_members_as_percent_of_their_mean_size": null}, "CCSD(T) against ωB97M-V": {"on_each_member's_sign": {"agree": 3, "disagree": 0}, "on_each_pair's_order": {"agree": 0, "disagree": 0, "too_close_to_tell": 3}, "mean_difference": 0.0633, "mean_absolute_difference_as_percent_of_the_mean_size": 0.5, "mean_absolute_difference_in_changes_between_members_as_percent_of_their_mean_size": null}}}, {"quantity": "the threshold at 0 K of dissociative attachment, with the electron on what remains, in eV", "methods_and_checks": ["A threshold is the least energy that an electron has to bring for the parts at rest, with no barrier or resonance calculated, and a negative one means that the step gives out energy. Single points in PySCF, in a triple-zeta basis with diffuse functions (quadruple zeta for CCSD(T)), on ωB97X-D3(BJ) structures, with a shared spin–orbit shift and, unless the value is vertical, zero-point energy. A member may never have been made. Each ion has the lowest form that any start reached. Other isomers weren't searched for, and may lie lower. Thresholds of attachment aren't checked against measurements."], "members": [{"member": "e⁻ + MoCl2 → MoCl⁻ + Cl", "note": "The quintet of MoCl⁻ lies too close to its septet to be sure of its spin.", "ωB97M-V": 2.82, "PBE0-D3(BJ)": 2.76, "r²SCAN-D4": 2.79, "B2GP-PLYP-D3(BJ)": 2.88, "CCSD(T)": 2.69}, {"member": "e⁻ + MoHCl2 → MoHCl⁻ + Cl", "ωB97M-V": 2.19, "PBE0-D3(BJ)": 2.14, "r²SCAN-D4": 2.26, "B2GP-PLYP-D3(BJ)": 2.23, "CCSD(T)": 2.06}, {"member": "e⁻ + MoH2Cl2 → MoH2Cl⁻ + Cl", "ωB97M-V": 1.99, "PBE0-D3(BJ)": 2.03, "r²SCAN-D4": 2.22, "B2GP-PLYP-D3(BJ)": 2.13, "CCSD(T)": 1.93}], "agreement": {"margin": 0.05, "all methods": {"on_each_member's_sign": {"agree": 3, "disagree": 0}, "on_each_pair's_order": {"agree": 2, "disagree": 0, "too_close_to_tell": 1}}, "PBE0-D3(BJ) against ωB97M-V": {"on_each_member's_sign": {"agree": 3, "disagree": 0}, "on_each_pair's_order": {"agree": 3, "disagree": 0}, "mean_difference": -0.0233, "mean_absolute_difference_as_percent_of_the_mean_size": 2.1, "mean_absolute_difference_in_changes_between_members_as_percent_of_their_mean_size": 12.0}, "r²SCAN-D4 against ωB97M-V": {"on_each_member's_sign": {"agree": 3, "disagree": 0}, "on_each_pair's_order": {"agree": 2, "disagree": 0, "too_close_to_tell": 1}, "mean_difference": 0.09, "mean_absolute_difference_as_percent_of_the_mean_size": 4.7, "mean_absolute_difference_in_changes_between_members_as_percent_of_their_mean_size": 31.3}, "B2GP-PLYP-D3(BJ) against ωB97M-V": {"on_each_member's_sign": {"agree": 3, "disagree": 0}, "on_each_pair's_order": {"agree": 3, "disagree": 0}, "mean_difference": 0.08, "mean_absolute_difference_as_percent_of_the_mean_size": 3.4, "mean_absolute_difference_in_changes_between_members_as_percent_of_their_mean_size": 12.0}, "CCSD(T) against ωB97M-V": {"on_each_member's_sign": {"agree": 3, "disagree": 0}, "on_each_pair's_order": {"agree": 3, "disagree": 0}, "mean_difference": -0.107, "mean_absolute_difference_as_percent_of_the_mean_size": 4.6, "mean_absolute_difference_in_changes_between_members_as_percent_of_their_mean_size": 8.4}}}]}